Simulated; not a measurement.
{"formula": "Cs2PaIBr5", "space_group": "I4mm", "property": "refractive index and optical absorption", "method": {"name": "r²SCAN+rVV10 by independent particles, moved to HSE06's gap, without excitons, local fields, phonons or spin–orbit coupling", "program": "dft", "known_error": "We have no test on magnets, and in our tests on 54 other crystals with direct gaps over 1.2 eV, it missed the refractive index measured below the gap by 3% on average."}, "notes": ["Spin–orbit coupling, which is left out, splits a partly filled f shell, and may change the gap and this spectrum markedly.", "The onsets share the error of HSE06's gap. We have no test on such magnets, and in our tests on four magnetic dioxides of actinides HSE06 missed the measured gap by 0.3 eV on average.", "The remaining notes are on the crystal's structure and ground state.", "Few compounds of Pa have been made, so a missing competing phase is likelier than usual.", "A partly filled 5f shell has several states in r²SCAN, and a calculation can end in one that is up to 0.1 eV per atom above the lowest, with another gap and another ranking of the magnetic orders.", "r²SCAN puts the filled 5f levels of protactinium too high and the empty ones too low, so the real gap may be much wider than r²SCAN's, as it was by 1.5 to 2 eV in our tests of three dioxides.", "With spin–orbit coupling a gap in r²SCAN+rVV10 is usually too narrow, so it needn't be nearer the real one than the gap without.", "r²SCAN+rVV10 can choose the wrong magnetic order, or give one to a crystal that really has none."], "caution": "Some of these results are doubtful; see the notes after them.", "values": {"refractive_index_at_long_wavelengths": 1.77, "electronic_permittivity": 3.14, "refractive_index_at_589_nm": 1.8, "refractive_index_at_589_nm_by_polarisation": {"across c": 1.8, "along c": 1.82}, "birefringence_at_long_wavelengths": 0.017, "birefringence_at_589_nm": 0.021, "abbe_number": 37, "onset_of_direct_absorption_at_1_per_μm_eV": 4.42, "onset_above_band_gap_eV": 1.08, "onset_of_direct_absorption_at_10_per_μm_eV": 5.76, "direct_absorption_at_589_nm_per_μm": 0, "efficiency_of_an_ideal_solar_cell_0.5_μm_thick_by_direct_absorption_percent": 0.0}, "structure": {"cell": {"a": 7.898, "c": 11.294}, "sites": [["Cs", "4b", 0, 0.5, 0], ["Pa", "2a", 0, 0, 0.2475], ["I", "2a", 0, 0, 0.516], ["Br", "2a", 0, 0, -0.0001], ["Br", "8c", 0.2498, 0.2498, 0.2533]], "relaxed_in": "r²SCAN+rVV10", "starting_structure": "a calculated one from the Alexandria database"}, "ground_state": {"method": "r²SCAN+rVV10", "program": "dft", "energy_above_hull_meV_per_atom": 5, "magnetic_order": "antiferromagnetic", "kind_of_order_is_decided_in_this_method": false}, "notes_on_the_results": {"notes": ["Every transition is moved up by 2.07 eV, which makes the least direct gap 3.34 eV, as in HSE06. That is also its band gap.", "The transition across r²SCAN+rVV10's least direct gap is forbidden or nearly so: its Kane energy 2|p|²/m is under 0.01 eV. No transition at that point up to 3.0 eV higher has a mean Kane energy of 1 eV.", "Direct absorption that is under 1 per μm, but can still matter in a thick piece, begins at the least direct gap of 3.34 eV.", "Up to 10 eV, the mean ε₂, smoothed by 0.1 eV, has peaks of 0.31 at 4.6 eV and 3.6 at 7.9 eV.", "The shift exceeds the gap that it corrects, so the strength of the absorption near the edge is uncertain. Where that absorption is strong, the index is uncertain too, even at long wavelengths. In a magnet one shift for all transitions is crude, and those within an ion's own shell, which colour many such crystals, are missing. With Pa, spin–orbit coupling could lower the edge by anything from almost nothing to about 1.2 eV, and no value from this spectrum is corrected for that. If p, d or f levels of Pa and I form a band edge, spin–orbit coupling mixes them, which can brighten a weak or forbidden transition, though not one that parity forbids. r²SCAN+rVV10 misplaces the f levels of Pa, so the transitions from or to them are unreliable.", "The remaining notes are on the crystal's structure and ground state.", "The ground state's moments on protactinium are the spins alone, without the orbital moments that spin–orbit coupling brings. The real moments on protactinium, and their order, may be quite different, or they may vanish.", "The magnetic order is undecided, since the lowest states are too close to rank with confidence. The spins lie 7.9 Å or more apart and hardly couple, so they would be paramagnetic at all but the lowest temperatures.", "The gap depends on the order: in r²SCAN+rVV10 and on the same k-points, another state, with a net moment of 1.0 μB per formula unit, has a gap that is 0.08 eV narrower."]}, "run_times": {"this_property": ["HSE06 single point with band energies, 2 runs (18 atoms, 18 k-points, bands at 4 k-points, spin-polarised): 4.7 to 6.7 min each on 32 vCPUs (Intel Xeon).", "PBEsol+U single point, 2 runs (18 atoms, 4 k-points, spin-polarised): 8 to 11 s each on 4 vCPUs (AMD EPYC).", "PBEsol+U search for the lowest filling of the orbitals (18 atoms, 4 k-points, spin-polarised, light settings): 5 s on 4 vCPUs (AMD EPYC).", "r²SCAN+rVV10 single point with independent-particle optics, 2 runs (18 atoms, 64 k-points, spin-polarised): 55 s (1 k-point for the optics, 56 empty bands) and 22 min (142 empty bands, k·p interpolation between the k-points) on 16 vCPUs.", "Together these used 12 vCPU-hours."]}}